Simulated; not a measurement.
{"formula": "Ba3Zr2O7", "space_group": "I4/mmm", "property": "point defect", "of": {"defect": "interstitial O"}, "method": {"name": "r²SCAN supercell at one k-point, searched from several starting structures in PBEsol, relaxed in VASP, given its energies by single points in our DFT code, corrected for its size, and set against HSE06's band edges", "program": "VASP 6.6.1 for the supercells' structures, with our DFT code for their energies, our DFT code for the band edges and the permittivity, and pydefect 0.10.1 for the correction", "known_error": "This sort of defect wasn't checked systematically, but donors' levels deeper than 0.1 eV were 0.4 eV from measured ones on average, and anion vacancies' 0.6 eV; formation energies were 0.5 eV off for Schottky and Frenkel pairs, nearly all in halides, and a like calculation of neutral oxygen vacancies was 0.8 eV off. All those tests but the oxygen vacancies' had VASP's energies for the supercells, and not our DFT code's. The cells weren't relaxed again in our DFT code, which would usually change the energies only slightly. A capture's relaxation and emission peak are more sensitive to that."}, "notes": ["Charges from +2 to −2 were calculated, in a supercell of 108 atoms whose images lie 12.6 Å apart. There, at one mean-value k-point, away from Γ, VASP relaxed 16 defect structures with PBEsol, and then, with r²SCAN, the best at each charge that the defect held. A relaxation stops, often at its first step in the second functional, once it is predicted to gain under 4 meV more in the first or 8 meV in the second, and that gain is counted. One that runs out of steps may have up to 50 meV left. The size correction (after Kumagai and Oba) uses a static permittivity of 24 to 45 by axis.", "The remaining notes are on the crystal's structure and ground state.", "The gap in r²SCAN is typically 20 to 30% too narrow, by our tests."], "caution": "Some of these results are doubtful; see the notes after them.", "values": {"host_band_gap_eV": 4.68, "stable_charges": [2, 0, -2], "transition_levels": [{"charges": "+2/0", "above_valence_band_eV": 0.15, "below_conduction_band_eV": 4.53}, {"charges": "0/-2", "above_valence_band_eV": 2.42, "below_conduction_band_eV": 2.26}], "formation_energy_with_fermi_level_at_valence_band_top_eV": {"+2": 0.98, "+1": 1.28, "0": 1.29, "-1": 4.17, "-2": 6.13}, "formation_energy_with_fermi_level_in_mid_gap_eV": 1.29, "growth_for_these_energies": {"favours_the_defect": "most", "chemical_potentials_from_elements_at_0_K_eV": {"O": -1.1}, "in_equilibrium_with": ["O₂ gas at 1000 K and 1 bar"]}, "opposite_growth": {"chemical_potentials_from_elements_at_0_K_eV": {"O": -5.7}, "in_equilibrium_with": ["elemental Ba", "solid Ba₄Zr₃O₁₀ from Alexandria"], "adds_to_formation_energy_eV": 4.6}, "capture_of_a_carrier": {"charge_before": -1, "captures": "electron", "zero_phonon_line_eV": 2.72, "relaxation_energy_eV": null, "mean_phonon_energy_meV": null, "huang_rhys_factor": null, "classical_barrier_to_nonradiative_capture_eV": null, "emission_peak_if_radiative_eV": null, "emission_width_at_300_K_eV": null}}, "structure": {"cell": {"a": 4.204, "c": 21.853}, "sites": [["Ba", "2a", 0, 0, 0], ["Ba", "4e", 0, 0, 0.186], ["Zr", "4e", 0, 0, 0.4027], ["O", "2b", 0, 0, 0.5], ["O", "4e", 0, 0, 0.307], ["O", "8g", 0, 0.5, 0.0962]], "relaxed_in": "r²SCAN", "starting_structure": "a calculated one from the Materials Project"}, "ground_state": {"method": "r²SCAN", "program": "our DFT code", "energy_above_hull_meV_per_atom": 0, "magnetic_order": "none"}, "notes_on_the_results": {"notes": ["Aligned by the mean electrostatic potential, HSE06's valence-band top lies 0.72 eV below r²SCAN's, and its conduction-band bottom 0.28 eV above r²SCAN's, whose gap is 3.69 eV with the supercell's settings. Unless it is said below, a deep level stays put while those edges move, so its depth changes by that edge's shift.", "The formation energies and levels are from single points in our DFT code with r²SCAN, at the same k-point, on the structures that VASP relaxed: the perfect cell's and the defect's at charges of +2, +1, 0, −1 and −2. The elements' energies are our DFT code's too, as the chemical potentials are. The structures, the spins, the orbitals that decide which states count and the relaxation that follows a capture are VASP's. So are r²SCAN's own gap and band edges above, and the energy by which the perfect crystal traps a carrier, which therefore compares only roughly with the energies here.", "The level (+2/0) takes more than one electron at once (negative U), and there the charge +1 lies 0.15 eV higher. The level (0/−2) takes more than one electron at once (negative U), and there the charge −1 lies 0.46 eV higher.", "At a charge of −2, it has 4 Ba at 2.45 Å and 4 O at 2.87 Å. At a charge of 0, it has 1 O at 1.48 Å, and one O atom has moved 0.7 Å away from it. At a charge of +2, it has 2 O at 1.48 to 1.51 Å.", "From its element at 0 K, whatever else that would form, it costs 1.10 eV less.", "At a charge of −1 the defect can capture an electron from the conduction-band bottom, which frees 2.72 eV. The energy that the atoms then give to phonons is too sensitive to the small forces that were left on the initial structure, so it isn't given, and nor is what follows from it. Any error in HSE06's gap passes into these energies. This capture is at the level (−1/−2), 1.96 eV above the valence-band top and 2.72 eV below the conduction-band bottom. That isn't among the levels above, since the state at a charge of −1 misses being stable by 0.46 eV where it comes nearest. In that state, with one unpaired electron and 66% of the atoms' spin on one O, it has 3 O at 2.38 to 2.88 Å and 4 Ba at 2.50 to 2.67 Å.", "That near the valence-band top, and at so high a charge, (+2/0) may not lie in the gap at all, given the error of the correction for the cell's size.", "O₂ is taken as no richer than at 1000 K and 1 bar, and all else is at 0 K. With the Fermi level less than 1.62 eV below the conduction-band bottom its energy is below zero, so it would form until it had pushed the Fermi level back.", "The level (+2/0) lies inside r²SCAN's own valence band, and would leave the gap if it moved with that edge to HSE06's. By this method, the last hole at a charge of +2 is bound hardly more deeply, if at all, than one that traps itself in the perfect crystal, which gains 0.53 eV with its self-interaction avoided. So it may belong or pass to the host, and that charge may not be stable. Each charge's spin was chosen at a k-point that splits degenerate levels, and in PBEsol unless another came close there, so a higher one may be the true one. Only its likeliest places were calculated, so a lower one may have been missed. Only the nearest neighbours are listed, so longer bonds may be left out. HSE06 often makes so wide a gap too narrow, by a few tenths of an eV or, in the widest, by over 2 eV, so levels may lie further from one edge or both than is given, and one just inside the true gap may be missed. The edges' error also passes into the formation energies of charged states, and of those with a shallow or localised carrier."]}, "run_times": {"this_property": ["Our DFT code, r²SCAN single point, 7 runs: from 7 s (12 atoms, 64 k-points) to 2.6 min (109 atoms, 1 k-point, spin-polarised, charged cell) on 4 vCPUs (Intel Xeon), summing to 10 min.", "Our DFT code, HSE06 single point with band energies (12 atoms, 25 k-points, bands at 5 k-points): 49 s on 16 vCPUs (AMD EPYC).", "Our DFT code, r²SCAN single point with band energies (12 atoms, 147 k-points, bands at 4 k-points): 11 s on 4 vCPUs (AMD EPYC).", "Our DFT code, r²SCAN DFPT Γ-point phonons, permittivity and Born charges with their ground state (12 atoms, 64 k-points, further k-points of its own for the field's response): 58 s on 4 vCPUs (AMD EPYC).", "pydefect, finite-size charge corrections, 17 runs: 2 to 6 s each on 4 vCPUs, summing to 49 s.", "Its runs, timed or not, include those on the perfect crystal, and any on an element, but not those behind its hull of competing phases."]}}